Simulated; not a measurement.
{"formula": "MnF2", "space_group": "P4_2/mnm", "property": "sound speeds, the Debye temperature, and rough estimates of the thermal conductivity", "method": {"name": "Christoffel's equation for sound, starting from the crystal as relaxed in vdW-DF3-opt2", "program": "VASP 6.6.1", "run_in": "vdW-DF3-opt2", "by_quantity": ["Debye temperature, longitudinal speed of sound, transverse speed of sound: vdW-DF3-opt2, from the elastic constants"], "in_general": "The elastic constants, from strained cells in the ground state's own method, give the speeds and the Debye temperature. Cahill's model gives the conductivity of a glass, and Slack's formula a rough one for the crystal, with no scattering calculated and the anharmonicity guessed from Poisson's ratio. In our test on 51 measured crystals, with r²SCAN's elastic constants, Slack's was typically off by a factor of 2.6, either way. The ground state's own program gives the stresses. Our own scripts fit the elastic constants to them, and apply the published formulas."}, "values": {"longitudinal_sound_speed_of_a_polycrystal_in_km/s": 5.71, "shear_sound_speed_of_a_polycrystal_in_km/s": 2.62, "Debye_mean_of_the_sound_speeds_in_km/s": 2.86, "highest_sound_speed_in_any_direction_in_km/s": 6.4, "lowest_sound_speed_in_any_direction_in_km/s": 1.53, "acoustic_impedance_of_a_polycrystal_in_MRayl": 22.5, "Debye_temperature_from_the_elastic_constants_in_K": 361, "least_lattice_thermal_conductivity_at_300_K_by_Cahill's_model_in_W/(m_K)": 0.96, "lattice_thermal_conductivity_at_300_K_by_Slack's_formula_in_W/(m_K)": 2.0}, "structure": {"cell": {"a": 4.874, "c": 3.3}, "sites": [["Mn", "2a", 0, 0, 0], ["F", "4f", 0.3033, 0.3033, 0]], "relaxed_in": "vdW-DF3-opt2", "starting_structure": "a measured one from the Crystallography Open Database"}, "notes_on_the_results": {"notes": ["Sound, from the elastic constants by VASP's vdW-DF3-opt2: in a polycrystal 5.71 km/s lengthwise and 2.62 in shear, from a bulk modulus of 92.3 GPa, a shear modulus of 26.9 GPa and a density of 3.94 g/cm³. Its acoustic impedance is 22.5 MRayl.", "The three waves' speeds in km/s are 5.14, 4.11 and 2.56 along a; 6.34, 2.56 and 2.56 along c. Over all directions they range from 1.53 to 6.40.", "Debye temperature: 361 K, from a mean speed of 2.86 km/s, which is over the single crystal's directions and weights the slowest waves most.", "Cahill's model gives 0.96 W/(m K) at 300 K for the conductivity that its lattice would have as a glass, which is roughly the least that it could have.", "Slack's formula gives 2 W/(m K) at 300 K, for 6 atoms in the primitive cell and a Grüneisen parameter of 2.28, which is only guessed from Poisson's ratio, 0.37. No scattering of phonons was calculated."]}, "run_times": {"this_calculation": ["The learned potential PET-OMat, finite-difference Hessian to precondition DFT's relaxation, 5 runs (6 atoms): 8 to 9 s each on 4 vCPUs (AMD EPYC), summing to 44 s.", "VASP, vdW-DF3-opt2 relaxation in a fixed cell for the elastic constants, 5 runs (6 atoms, 216 k-points, spin-polarised, 3 steps): 1.9 to 5.0 min each on 16 vCPUs, summing to 15 min.", "Together these used 4.0 vCPU-hours."]}}